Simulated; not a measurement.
{"formula": "Ta5NbMn4", "space_group": "P4/mmm", "property": "optical response and colour of a metal", "method": {"name": "r²SCAN", "program": "dft", "known_error": "In our tests on 21 metals, its reflectance near 633 nm missed the measured one by 4 percentage points in the median, but by 19 to 28 in copper, TiN and AuAl₂, and in an earlier test by 38 in VN."}, "notes": ["The spectrum is that of independent particles, without local fields or spin–orbit coupling. The free electrons' damping isn't calculated, but taken as 0.1 eV. The transitions between bands are smeared by 0.1 eV, and their lifetimes, which would smooth peaks and dips, are left out.", "A reflectance is a flat surface's at normal incidence, and the colour is that of its mirror reflection in daylight. They and ε are means over polarisations. The film is free-standing and has that mean ε, and the sunlight is AM1.5G. The sphere is far smaller than the wavelength, and a value for a range is a mean over photon energy.", "The lowest plasmon is taken as the first energy at which ε₁ rises through zero with an ε₂ under 2, or under 5 if that zero is sharp. The strongest peak of energy loss can lie far higher. Over 8 eV ε₁ often grazes zero, so the plasmon can be many eV wide, and another zero could have counted. Its energy hasn't been tested against measurement."], "structure": {"cell": {"a": 3.07, "c": 15.849}, "sites": [["Ta", "1a", 0, 0, 0], ["Ta", "2g", 0, 0, 0.1909], ["Ta", "2g", 0, 0, 0.3821], ["Nb", "1d", 0.5, 0.5, 0.5], ["Mn", "2h", 0.5, 0.5, 0.0959], ["Mn", "2h", 0.5, 0.5, 0.2877]], "relaxed_in": "r²SCAN", "starting_structure": "a calculated one from the Alexandria database"}, "values": {"unscreened_plasma_energy_of_free_electrons_eV": 4.3, "least_unscreened_plasma_energy_over_polarisations_eV": 3.17, "polarisation_of_plasmon_and_onset": "across c", "lowest_plasmon_eV": 21.6, "interband_onset_eV": null, "reflectance_percent": {"450 nm": 58, "550 nm": 57, "633 nm": 57, "650 nm": 57}, "permittivity_at_633_nm": {"ε1": 9.8, "ε2": 31}, "interband_ε2": {"0.5 eV": 39, "0.75 eV": 22, "1 eV": 28, "1.25 eV": 33, "1.5 eV": 31, "2 eV": 31, "3 eV": 26, "5 eV": 16}, "colour_CIELAB": {"L*": 80, "a*": 0, "b*": -1, "C*": 1}, "sunlight_absorbed_by_an_opaque_piece_percent": 41, "daylight_through_a_10_nm_film_percent": 14, "width_of_hyperbolic_range_eV": 0.0, "absorption_of_a_small_sphere_in_water_um2_per_um3": {"400 to 700 nm": 8.3, "700 to 1350 nm": 3.6}, "mean_interband_ε2_from_800_to_2500_nm": 29}, "ground_state": {"method": "r²SCAN", "program": "dft", "energy_above_hull_meV_per_atom": 35, "magnetic_order": "none"}, "notes_on_the_results": {"notes": ["The free electrons' plasma energy is 4.30 eV (4.8 across c and 3.2 along c). The plasmon is given for light polarised across c, where the crystal conducts best. That polarisation's ε₁ first rises through zero at 0.87 eV, but with an ε₂ of 27 that is too damped to count as a plasmon. The lowest zero that is sharp, or has little loss, is the plasmon at 21.60 eV.", "Up to 8 eV, the mean ε₂ of the transitions between bands has a local peak of 33 at 1.3 eV. For light polarised across c, the ε₂ of the transitions between bands is already over 1 at 0.3 eV, the lowest energy that is looked at, so no onset is given. A clear window, in which it stays under 1 just above the plasmon, is looked for only where the plasmon lies under 5 eV.", "The absorption of a small sphere of it in water has no strong, clear peak between 0.5 and 5 eV, but rises to 34 μm² per μm³ by 5 eV. The sphere's plasmon needs ε₁ near −3.5 and a small ε₂.", "From 0.66 eV to 0.87 eV, ε₁ is negative for one polarisation and positive for another, and that is the widest of several such stretches. But to count as hyperbolic it has to be larger in size than ε₂ in both, and no such range is 0.05 eV wide. Within that stretch it comes nearest at 0.75 eV, where ε is −12 + 25i across c and 14 + 28i along c."]}, "run_times": {"this_property": ["r²SCAN single point with independent-particle optics (10 atoms, 392 k-points, 166 bands, k·p interpolation between the k-points): 3.4 min on 4 vCPUs (Intel Xeon)."]}}